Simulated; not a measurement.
{"subject": "Diffusion of Mg along the Σ13 (510)[001] symmetric tilt boundary of Al (fcc)", "series": ["Solutes and the host's own atoms diffusing along the Σ13 (510)[001] symmetric tilt boundary of Al (fcc), in which the moving element changes", "Diffusion of Mg along grain boundaries of Al (fcc), in which the boundary changes", "Diffusion of Mg along the Σ13 (510)[001] symmetric tilt boundary of metals, in which the host changes"], "method": "Plane-wave PAW r²SCAN, at a cutoff of 300 eV, with no spin–orbit coupling, zero-point energy, tunnelling or entropy. The periodic cell has 204 sites and one defect, 10.2 Å from its images. Its size is fixed, as are the atoms at its second boundary, 13.7 Å away. The perfect crystal's cell has 108 sites, and meshes that are about as dense. A learned potential proposed the defect's forms and the hops between them, some of several atoms at once, within about 4.5 Å of the boundary. An optimiser of ours then relaxed on r²SCAN's forces the forms that might be lowest, and the forms and saddles of the lowest routes, aiming at 0.03 eV/Å, on 3 k-points and with a Gaussian smearing of 0.25 eV. Those runs had no spin. It passed by those of the host's hops that the potential, corrected by the case's DFT results, put about 0.3 eV or more under their route's top. Hops in which atoms pass from site to site in a ring round the cell were left out. Each relaxed hop was traced from end to end, in steps that move no atom by more than about 1 Å, so a short one may have no points but its ends and its top. No frequencies were calculated. Each energy is a single point on 18 k-points, with a search for lower electronic states, extrapolated from a smearing of 0.15 eV. There the program solves a few k-points and interpolates to the rest, and the search's trials take a coarser mesh. The other methods are such single points on r²SCAN's deciding structures, on 18 k-points, scaled to their own volume of Al: PBEsol (300 eV, lengths × 1.0048) and RPBE (300 eV, lengths × 1.0177). Lengths, charges and moments are r²SCAN's. A route is a chain of hops that carries Mg on without end, at least partly along the named direction, and its migration barrier is its highest point over that defect's lowest form. A guest and its vacancy or extra atom travel together, within about half the cell's width, so routes on which they part are left out. Each activation energy counts from the lowest state in its own cell, so where the boundary binds the mover it can have a higher one than the crystal and still carry more. An activation energy adds the cost of forming that defect from the lowest state of Mg in the same cell, with the host's atoms taken from or given to the perfect crystal.", "known_errors": "In random cases without a gap, a second search, twice as hard and on another potential, changed the easiest direction's value by 0.03 eV on average (2% of the mean value), and by over 0.1 eV in 4 of 32, and the other direction's by 0.02 eV on average (1% of the mean value), and by over 0.1 eV in 3 of 32. In tests, mostly of metals' grain boundaries, a new search in a cell of about twice the area changed the easiest direction's value by 0.15 eV on average (8% of the mean value), and by over 0.1 eV in 7 of 12, and the other direction's by 0.13 eV on average (6% of the mean value), and by over 0.1 eV in 3 of 11. One ordered boundary or interface at 0 K isn't a real one, which is more disordered and has many routes.", "lab_check": "This sort missed its lab check, of activation energies in metals. Differences between guests in one metal were off by 0.41 eV, or 148% of their measured size. Differences between metals' self-diffusion were off by 0.50 eV, or 54% of their measured size. Most guests' measurements are of the triple product, which includes segregation, and were compared with the route's top over the guest in the perfect crystal. The median of three of our higher-energy boundaries stood for a polycrystal. Each was taken in its easiest direction, though a real polycrystal needs the harder ones too.", "clean_boundary": {"method": "r²SCAN", "crystal": "fcc", "sigma": 13, "disorientation_deg": 22.62, "energy_J_m2": 0.67, "excess_volume_A": 0.38, "work_of_separation_J_m2": 1.64, "roomiest_hole_radius_A": 2.31, "roomiest_hole_radius_in_the_bulk_A": 2.0, "repeat_in_coincidence_cells": 1, "found_by": "A search of 1,780 trials on interatomic potentials, ranked by the learned PET-MAD, varied the grains' slide, the boundary's number of atoms and its repeat, at the crystal's composition. r²SCAN relaxed the lowest candidates, and this is the lowest of those that ended soundly, or the simplest that ties with it. Another form lies within 3% of its energy."}, "doubts": ["Some of these results are doubtful; see the notes after them."], "in_the_perfect_crystal": [{"defect": "Mg on a site", "searched": {"PET-MAD": {"starts": 5, "forms": 1}, "r²SCAN": {"forms": 1}}, "forms": [{"form": "A", "Mg": {"neighbours_A": {"Al": [2.85, 2.85, 2.85, 2.85, 2.85, 2.86, 2.86, 2.86, 2.86, 2.86, 2.86, 2.86]}, "next_atom_beyond_those_A": 3.99, "Voronoi_volume_A3": 16.5, "from_the_nearest_Al_site_A": 0.0}, "over_the_lowest_form_eV": {"r²SCAN": 0.0}}], "lowest_form_over_the_lowest_state_of_Mg_here_eV": {"r²SCAN": 0.0, "PBEsol": 0.0, "RPBE": 0.0}}, {"defect": "Mg in place of Al, with one Al vacancy", "searched": {"PET-MAD": {"starts": 20, "forms": 7, "paths": 21}, "r²SCAN": {"forms": 7, "paths": 2, "further_tops_looked_at": 7}}, "forms": [{"form": "A", "Mg": {"neighbours_A": {"Al": [2.85, 2.85, 2.85, 2.85, 2.86, 2.86, 2.86, 2.86, 2.86, 2.86, 2.87, 2.89]}, "next_atom_beyond_those_A": 3.98, "Voronoi_volume_A3": 16.5, "from_the_nearest_Al_site_A": 0.02}, "emptiest_Al_site_before_it_was_emptied": {"neighbours_A": {"Al": [2.82, 2.82, 2.82, 2.82, 2.82, 2.82, 2.82, 2.82, 2.82, 2.82, 2.82, 2.82]}, "next_atom_beyond_those_A": 3.99, "Voronoi_volume_A3": 15.9}, "nearest_atom_to_that_site_now_A": 2.74, "Mg_to_that_A": 5.63, "over_the_lowest_form_eV": {"r²SCAN": 0.0}}, {"form": "B", "Mg": {"neighbours_A": {"Al": [2.85, 2.85, 2.85, 2.85, 2.85, 2.86, 2.86, 2.86, 2.86, 2.86, 2.86, 2.86]}, "next_atom_beyond_those_A": 3.98, "Voronoi_volume_A3": 16.5, "from_the_nearest_Al_site_A": 0.01}, "emptiest_Al_site_before_it_was_emptied": {"neighbours_A": {"Al": [2.82, 2.82, 2.82, 2.82, 2.82, 2.82, 2.82, 2.82, 2.82, 2.82, 2.82, 2.82]}, "next_atom_beyond_those_A": 3.99, "Voronoi_volume_A3": 15.9}, "nearest_atom_to_that_site_now_A": 2.78, "Mg_to_that_A": 3.99, "over_the_lowest_form_eV": {"r²SCAN": 0.01}}, {"form": "C", "Mg": {"neighbours_A": {"Al": [2.81, 2.81, 2.82, 2.82, 2.84, 2.85, 2.9, 2.9, 2.9, 2.91, 2.94]}, "next_atom_beyond_those_A": 3.84, "Voronoi_volume_A3": 18.0, "from_the_nearest_Al_site_A": 0.12}, "emptiest_Al_site_before_it_was_emptied": {"neighbours_A": {"Al": [2.82, 2.82, 2.82, 2.82, 2.82, 2.82, 2.82, 2.82, 2.82, 2.82, 2.82, 2.82]}, "next_atom_beyond_those_A": 3.99, "Voronoi_volume_A3": 15.9}, "nearest_atom_to_that_site_now_A": 2.7, "Mg_to_that_A": 2.7, "over_the_lowest_form_eV": {"r²SCAN": 0.02}}, {"form": "D", "Mg": {"neighbours_A": {"Al": [2.85, 2.85, 2.85, 2.86, 2.86, 2.86, 2.86, 2.86, 2.86, 2.86, 2.86, 2.86]}, "next_atom_beyond_those_A": 3.99, "Voronoi_volume_A3": 16.5, "from_the_nearest_Al_site_A": 0.0}, "emptiest_Al_site_before_it_was_emptied": {"neighbours_A": {"Al": [2.82, 2.82, 2.82, 2.82, 2.82, 2.82, 2.82, 2.82, 2.82, 2.82, 2.82, 2.82]}, "next_atom_beyond_those_A": 3.99, "Voronoi_volume_A3": 15.9}, "nearest_atom_to_that_site_now_A": 2.78, "Mg_to_that_A": 6.31, "over_the_lowest_form_eV": {"r²SCAN": 0.04}}], "lowest_form_over_the_lowest_state_of_Mg_here_eV": {"r²SCAN": 0.72, "PBEsol": 0.75, "RPBE": 0.63}, "main_hops": [{"hop": 1, "between_forms": ["C", "C"], "atoms_that_move_A": [["Mg", 2.58]], "Mg_at_the_top": {"neighbours_A": {"Al": [2.65, 2.66, 2.66, 2.66, 3.09, 3.09, 3.09, 3.09]}, "next_atom_beyond_those_A": 3.68, "Voronoi_volume_A3": 20.6}, "top_over_its_two_ends_eV": {"r²SCAN": [0.61, 0.61]}, "top_over_the_lowest_form_eV": {"r²SCAN": 0.63}}, {"hop": 2, "between_forms": ["C", "B"], "atoms_that_move_A": [["Al", 2.71]], "Al_at_the_top": {"neighbours_A": {"Al": [2.58, 2.58, 2.6, 2.6, 3.02, 3.05, 3.1], "Mg": [3.04]}, "next_atom_beyond_those_A": 3.67, "Voronoi_volume_A3": 20.0}, "top_over_its_two_ends_eV": {"r²SCAN": [0.7, 0.71]}, "top_over_the_lowest_form_eV": {"r²SCAN": 0.72}}], "lowest_route_in_any_direction": {"hops_in_a_repeat": 7, "repeat_A": 2.83, "highest_hop": 2, "migration_barrier_eV": {"r²SCAN": 0.72, "PBEsol": 0.58, "RPBE": 0.55}}}, {"defect": "Mg as an interstitial, or on a site beside an interstitial Al atom", "not_calculated": "The learned potential put this defect's forms, and any routes that it found, over 1 eV above another's."}], "at_the_boundary": [{"defect": "Mg on a site", "searched": {"PET-MAD": {"starts": 39, "forms": 24}, "r²SCAN": {"forms": 1}}, "forms": [{"form": "A", "Mg": {"height_A": 0.15, "neighbours_A": {"Al": [2.96, 2.96, 3.04, 3.04, 3.04, 3.05, 3.19, 3.2, 3.31, 3.31, 3.31, 3.31, 3.38, 3.43]}, "next_atom_beyond_those_A": 3.99, "Voronoi_volume_A3": 21.7, "from_the_nearest_Al_site_A": 0.33}, "over_the_lowest_form_eV": {"r²SCAN": 0.0}}], "lowest_form_over_the_lowest_state_of_Mg_here_eV": {"r²SCAN": 0.0, "PBEsol": 0.0, "RPBE": 0.0}}, {"defect": "Mg in place of Al, with one Al vacancy", "searched": {"PET-MAD": {"starts": 292, "forms": 293, "paths": 415}, "r²SCAN": {"forms": 32, "paths": 23, "further_tops_looked_at": 4}}, "forms": [{"form": "A", "Mg": {"height_A": 0.15, "neighbours_A": {"Al": [2.96, 2.96, 3.03, 3.04, 3.04, 3.05, 3.19, 3.19, 3.26, 3.27, 3.3, 3.3, 3.35, 3.4]}, "next_atom_beyond_those_A": 4.0, "Voronoi_volume_A3": 21.5, "from_the_nearest_Al_site_A": 0.34}, "emptiest_Al_site_before_it_was_emptied": {"height_A": 0.15, "neighbours_A": {"Al": [2.65, 2.66, 2.66, 2.66, 2.67, 2.67, 2.67, 2.71, 2.8, 2.8]}, "next_atom_beyond_those_A": 3.65, "Voronoi_volume_A3": 14.9}, "nearest_atom_to_that_site_now_A": 2.46, "Mg_to_that_A": 4.57, "over_the_lowest_form_eV": {"r²SCAN": 0.0}}, {"form": "B", "Mg": {"height_A": 0.13, "neighbours_A": {"Al": [2.95, 2.97, 2.99, 2.99, 3.0, 3.02, 3.07, 3.08, 3.1, 3.19, 3.19]}, "next_atom_beyond_those_A": 3.74, "Voronoi_volume_A3": 22.9, "from_the_nearest_Al_site_A": 0.24}, "emptiest_Al_site_before_it_was_emptied": {"height_A": 0.49, "neighbours_A": {"Al": [2.87, 2.87, 2.89, 2.89, 2.97, 3.05, 3.05, 3.09, 3.09, 3.15, 3.43]}, "next_atom_beyond_those_A": 3.59, "Voronoi_volume_A3": 20.6}, "nearest_atom_to_that_site_now_A": 2.64, "Mg_to_that_A": 2.64, "over_the_lowest_form_eV": {"r²SCAN": 0.52}}, {"form": "C", "Mg": {"height_A": 0.14, "neighbours_A": {"Al": [2.94, 3.02, 3.04, 3.14, 3.14, 3.18, 3.19, 3.25, 3.25, 3.37, 3.38, 3.45, 3.52]}, "next_atom_beyond_those_A": 3.88, "Voronoi_volume_A3": 24.2, "from_the_nearest_Al_site_A": 0.39}, "emptiest_Al_site_before_it_was_emptied": {"height_A": 0.13, "neighbours_A": {"Al": [2.87, 2.87, 2.87, 2.87, 2.93, 2.93, 2.97, 2.97, 2.97, 3.01, 3.02, 3.03]}, "next_atom_beyond_those_A": 3.96, "Voronoi_volume_A3": 18.1}, "nearest_atom_to_that_site_now_A": 2.67, "Mg_to_that_A": 2.67, "over_the_lowest_form_eV": {"r²SCAN": 0.55}}, {"form": "D", "Mg": {"height_A": 0.22, "neighbours_A": {"Al": [2.97, 2.97, 2.98, 3.0, 3.02, 3.02, 3.07, 3.1, 3.11, 3.24, 3.25, 3.37, 3.7]}, "next_atom_beyond_those_A": 3.9, "Voronoi_volume_A3": 21.7, "from_the_nearest_Al_site_A": 0.28}, "emptiest_Al_site_before_it_was_emptied": {"height_A": 1.11, "neighbours_A": {"Al": [2.6, 2.65, 2.71, 2.75, 2.75, 2.87, 2.89, 2.89, 3.09, 3.09]}, "next_atom_beyond_those_A": 3.88, "Voronoi_volume_A3": 17.7}, "nearest_atom_to_that_site_now_A": 1.94, "Mg_to_that_A": 3.75, "host_atoms_well_off_their_sites": 3, "over_the_lowest_form_eV": {"r²SCAN": 0.71}}, {"form": "E", "Mg": {"height_A": 3.61, "neighbours_A": {"Al": [2.79, 2.8, 2.84, 2.84, 2.88, 2.9, 2.9, 2.94, 2.95, 2.99, 3.0]}, "next_atom_beyond_those_A": 3.77, "Voronoi_volume_A3": 18.6, "from_the_nearest_Al_site_A": 0.19}, "emptiest_Al_site_before_it_was_emptied": {"height_A": 1.85, "neighbours_A": {"Al": [2.65, 2.72, 2.79, 2.79, 2.81, 2.81, 2.83, 2.83, 2.91, 2.91, 2.91, 3.02]}, "next_atom_beyond_those_A": 3.81, "Voronoi_volume_A3": 16.0}, "nearest_atom_to_that_site_now_A": 2.46, "Mg_to_that_A": 2.62, "over_the_lowest_form_eV": {"r²SCAN": 1.0}}, {"form": "F", "Mg": {"height_A": 1.83, "neighbours_A": {"Al": [2.72, 2.77, 2.83, 2.84, 2.86, 2.86, 2.86, 2.86, 2.96, 2.97, 3.02, 3.03]}, "next_atom_beyond_those_A": 3.68, "Voronoi_volume_A3": 16.8, "from_the_nearest_Al_site_A": 0.07}, "emptiest_Al_site_before_it_was_emptied": {"height_A": 1.85, "neighbours_A": {"Al": [2.65, 2.72, 2.79, 2.79, 2.81, 2.81, 2.83, 2.83, 2.91, 2.91, 2.91, 3.02]}, "next_atom_beyond_those_A": 3.81, "Voronoi_volume_A3": 16.0}, "nearest_atom_to_that_site_now_A": 2.48, "Mg_to_that_A": 4.01, "over_the_lowest_form_eV": {"r²SCAN": 1.04}}, {"form": "G", "Mg": {"height_A": 1.96, "neighbours_A": {"Al": [2.73, 2.76, 2.84, 2.86, 2.87, 2.88, 2.92, 2.93, 3.0, 3.03, 3.1]}, "next_atom_beyond_those_A": 3.74, "Voronoi_volume_A3": 18.8, "from_the_nearest_Al_site_A": 0.19}, "emptiest_Al_site_before_it_was_emptied": {"height_A": 3.77, "neighbours_A": {"Al": [2.75, 2.79, 2.81, 2.81, 2.81, 2.81, 2.82, 2.82, 2.84, 2.84, 2.87, 2.99]}, "next_atom_beyond_those_A": 3.93, "Voronoi_volume_A3": 16.0}, "nearest_atom_to_that_site_now_A": 2.63, "Mg_to_that_A": 2.63, "over_the_lowest_form_eV": {"r²SCAN": 1.14}}], "lowest_form_over_the_lowest_state_of_Mg_here_eV": {"r²SCAN": 0.25, "PBEsol": 0.25, "RPBE": 0.21}, "main_hops": [{"hop": 1, "between_forms": ["B", "C"], "atoms_that_move_A": [["Mg", 2.44]], "Mg_at_the_top": {"height_A": 0.14, "neighbours_A": {"Al": [2.91, 2.92, 2.93, 2.93, 3.09, 3.11, 3.16, 3.27, 3.29]}, "next_atom_beyond_those_A": 3.8, "Voronoi_volume_A3": 25.3}, "top_over_its_two_ends_eV": {"r²SCAN": [0.15, 0.12]}, "top_over_the_lowest_form_eV": {"r²SCAN": 0.67}}, {"hop": 2, "between_forms": ["one that isn't listed", "one that isn't listed"], "atoms_that_move_A": [["Al", 2.45]], "Al_at_the_top": {"height_A": 2.28, "neighbours_A": {"Al": [2.57, 2.61, 2.7, 2.78, 3.08, 3.19], "Mg": [2.94]}, "next_atom_beyond_those_A": 3.32, "Voronoi_volume_A3": 20.4}, "top_over_the_lowest_form_eV": {"r²SCAN": 0.79}}, {"hop": 3, "between_forms": ["D", "B"], "atoms_that_move_A": [["Al", 2.01], ["Al", 1.2], ["Al", 0.85]], "Al_at_the_top": {"height_A": 0.8, "neighbours_A": {"Al": [2.56, 2.61, 2.71, 2.76, 2.83, 3.06]}, "next_atom_beyond_those_A": 3.24, "Voronoi_volume_A3": 22.0}, "top_over_its_two_ends_eV": {"r²SCAN": [0.16, 0.36]}, "top_over_the_lowest_form_eV": {"r²SCAN": 0.88}}, {"hop": 4, "between_forms": ["E", "G"], "atoms_that_move_A": [["Mg", 2.44]], "Mg_at_the_top": {"height_A": 2.6, "neighbours_A": {"Al": [2.68, 2.75, 2.79, 2.84, 2.97, 3.01, 3.16, 3.18, 3.28]}, "next_atom_beyond_those_A": 3.63, "Voronoi_volume_A3": 21.4}, "top_over_its_two_ends_eV": {"r²SCAN": [0.38, 0.24]}, "top_over_the_lowest_form_eV": {"r²SCAN": 1.38}}, {"hop": 5, "between_forms": ["one that isn't listed", "one that isn't listed"], "atoms_that_move_A": [["Al", 2.79]], "Al_at_the_top": {"height_A": 2.28, "neighbours_A": {"Al": [2.57, 2.62, 2.66, 2.81, 2.88, 2.9, 2.91], "Mg": [2.71]}, "next_atom_beyond_those_A": 3.52, "Voronoi_volume_A3": 19.0}, "top_over_the_lowest_form_eV": {"r²SCAN": 1.5}}, {"hop": 6, "between_forms": ["F", "G"], "atoms_that_move_A": [["Al", 2.67]], "Al_at_the_top": {"height_A": 2.78, "neighbours_A": {"Al": [2.6, 2.64, 2.66, 2.73, 3.07, 3.11, 3.21], "Mg": [2.9]}, "next_atom_beyond_those_A": 3.29, "Voronoi_volume_A3": 20.3}, "top_over_its_two_ends_eV": {"r²SCAN": [0.55, 0.46]}, "top_over_the_lowest_form_eV": {"r²SCAN": 1.59}}], "lowest_route_along_[001]": {"hops_in_a_repeat": 12, "repeat_A": {"[001]": 3.99, "[1-50]": 0.0}, "highest_hop": 3, "migration_barrier_eV": {"r²SCAN": 0.88, "PBEsol": 0.93, "RPBE": 0.81}}, "lowest_route_along_[1-50]": {"hops_in_a_repeat": 27, "repeat_A": {"[001]": 0.0, "[1-50]": 10.18}, "highest_hop": 6, "migration_barrier_eV": {"r²SCAN": 1.59, "PBEsol": 1.38, "RPBE": 1.27}}}, {"defect": "Mg as an interstitial, or on a site beside an interstitial Al atom", "searched": {"PET-MAD": {"starts": 235, "forms": 188, "paths": 2542}, "r²SCAN": {"forms": 34, "paths": 11, "further_tops_looked_at": 66}}, "forms": [{"form": "A", "Mg": {"height_A": 0.12, "neighbours_A": {"Al": [2.96, 2.97, 3.0, 3.0, 3.06, 3.07, 3.14, 3.23, 3.35, 3.35, 3.35, 3.35, 3.37, 3.62]}, "next_atom_beyond_those_A": 4.06, "Voronoi_volume_A3": 21.9, "from_the_nearest_Al_site_A": 0.36}, "Al_atom_farthest_off_a_site": {"height_A": 0.92, "neighbours_A": {"Al": [2.59, 2.63, 2.65, 2.66, 2.75, 2.77, 2.77, 2.89]}, "next_atom_beyond_those_A": 3.25, "Voronoi_volume_A3": 17.3, "from_the_nearest_Al_site_A": 1.52}, "Mg_to_that_A": 4.96, "host_atoms_well_off_their_sites": 4, "over_the_lowest_form_eV": {"r²SCAN": 0.0}}, {"form": "B", "Mg": {"height_A": 0.18, "neighbours_A": {"Al": [2.96, 2.96, 3.0, 3.01, 3.06, 3.07, 3.15, 3.23, 3.34, 3.35, 3.35, 3.35, 3.39, 3.6]}, "next_atom_beyond_those_A": 4.05, "Voronoi_volume_A3": 21.9, "from_the_nearest_Al_site_A": 0.31}, "Al_atom_farthest_off_a_site": {"height_A": 0.6, "neighbours_A": {"Al": [2.59, 2.63, 2.65, 2.66, 2.74, 2.76, 2.77, 2.92, 3.23, 3.28]}, "next_atom_beyond_those_A": 3.68, "Voronoi_volume_A3": 17.2, "from_the_nearest_Al_site_A": 1.49}, "Mg_to_that_A": 4.94, "host_atoms_well_off_their_sites": 2, "over_the_lowest_form_eV": {"r²SCAN": 0.04}}, {"form": "C", "Mg": {"height_A": 2.11, "neighbours_A": {"Al": [2.96, 2.96, 2.97, 2.97, 3.05, 3.1, 3.1, 3.3, 3.33, 3.33, 3.34, 3.37, 3.37]}, "next_atom_beyond_those_A": 3.72, "Voronoi_volume_A3": 21.9, "from_the_nearest_Al_site_A": 0.77}, "Al_atom_farthest_off_a_site": {"height_A": 0.66, "neighbours_A": {"Al": [2.6, 2.63, 2.68, 2.69, 2.76, 2.79, 2.8, 2.86, 2.97], "Mg": [3.1]}, "next_atom_beyond_those_A": 3.79, "Voronoi_volume_A3": 16.9, "from_the_nearest_Al_site_A": 1.92}, "Mg_to_that_A": 3.1, "host_atoms_well_off_their_sites": 5, "over_the_lowest_form_eV": {"r²SCAN": 0.07}}, {"form": "D", "Mg": {"height_A": 0.99, "neighbours_A": {"Al": [2.72, 2.77, 2.84, 2.84, 2.93, 2.96, 2.97, 3.04, 3.05, 3.06, 3.17]}, "next_atom_beyond_those_A": 3.72, "Voronoi_volume_A3": 19.1, "from_the_nearest_Al_site_A": 0.25}, "Al_atom_farthest_off_a_site": {"height_A": 0.86, "neighbours_A": {"Al": [2.62, 2.66, 2.67, 2.68, 2.74, 2.77, 2.8, 3.0, 3.2], "Mg": [3.17]}, "next_atom_beyond_those_A": 3.59, "Voronoi_volume_A3": 17.6, "from_the_nearest_Al_site_A": 1.66}, "Mg_to_that_A": 3.17, "host_atoms_well_off_their_sites": 4, "over_the_lowest_form_eV": {"r²SCAN": 0.51}}, {"form": "E", "Mg": {"height_A": 0.96, "neighbours_A": {"Al": [2.7, 2.7, 2.71, 2.83, 2.85, 2.87, 2.87]}, "next_atom_beyond_those_A": 3.21, "Voronoi_volume_A3": 19.6, "from_the_nearest_Al_site_A": 0.64}, "Al_atom_farthest_off_a_site": {"height_A": 0.22, "neighbours_A": {"Al": [2.58, 2.6, 2.68, 2.77, 2.78, 2.78, 2.79, 2.82, 2.94], "Mg": [2.83]}, "next_atom_beyond_those_A": 3.69, "Voronoi_volume_A3": 16.4, "from_the_nearest_Al_site_A": 2.09}, "Mg_to_that_A": 2.83, "host_atoms_well_off_their_sites": 2, "over_the_lowest_form_eV": {"r²SCAN": 0.64}}, {"form": "F", "Mg": {"height_A": 0.54, "neighbours_A": {"Al": [2.66, 2.7, 2.72, 2.89, 2.9, 3.07, 3.07, 3.08, 3.09, 3.17, 3.34, 3.35]}, "next_atom_beyond_those_A": 4.01, "Voronoi_volume_A3": 19.2, "from_the_nearest_Al_site_A": 1.92}, "host_atoms_well_off_their_sites": 2, "over_the_lowest_form_eV": {"r²SCAN": 0.69}}, {"form": "G", "Mg": {"height_A": 2.14, "neighbours_A": {"Al": [2.75, 2.79, 2.8, 2.83, 2.87, 2.87, 2.88, 2.91, 2.92, 2.93, 2.99, 3.08]}, "next_atom_beyond_those_A": 3.78, "Voronoi_volume_A3": 16.9, "from_the_nearest_Al_site_A": 0.04}, "Al_atom_farthest_off_a_site": {"height_A": 1.08, "neighbours_A": {"Al": [2.45, 2.63, 2.63, 2.64, 2.64, 2.8, 2.8, 2.93, 2.96]}, "next_atom_beyond_those_A": 3.58, "Voronoi_volume_A3": 16.2, "from_the_nearest_Al_site_A": 1.57}, "Mg_to_that_A": 5.6, "host_atoms_well_off_their_sites": 2, "over_the_lowest_form_eV": {"r²SCAN": 0.73}}, {"form": "H", "Mg": {"height_A": 2.06, "neighbours_A": {"Al": [2.63, 2.68, 2.71, 2.75, 2.81, 2.84, 2.86, 2.92, 3.0, 3.17]}, "next_atom_beyond_those_A": 3.59, "Voronoi_volume_A3": 18.1, "from_the_nearest_Al_site_A": 0.55}, "Al_atom_farthest_off_a_site": {"height_A": 0.43, "neighbours_A": {"Al": [2.68, 2.69, 2.7, 2.7, 2.71, 2.71, 2.73, 2.79, 2.88, 2.91], "Mg": [2.71]}, "next_atom_beyond_those_A": 3.68, "Voronoi_volume_A3": 15.1, "from_the_nearest_Al_site_A": 2.14}, "Mg_to_that_A": 2.71, "host_atoms_well_off_their_sites": 5, "over_the_lowest_form_eV": {"r²SCAN": 1.67}}], "lowest_form_over_the_lowest_state_of_Mg_here_eV": {"r²SCAN": 0.22, "PBEsol": 0.17, "RPBE": 0.15}, "main_hops": [{"hop": 1, "between_forms": ["E", "D"], "atoms_that_move_A": [["Al", 1.59], ["Al", 1.48], ["Al", 1.36], ["Al", 1.19], ["Al", 0.91]], "Al_at_the_top": {"height_A": 0.14, "neighbours_A": {"Al": [2.6, 2.67, 2.67, 2.89, 2.89]}, "next_atom_beyond_those_A": 3.32, "Voronoi_volume_A3": 20.1}, "top_over_its_two_ends_eV": {"r²SCAN": [0.1, 0.22]}, "top_over_the_lowest_form_eV": {"r²SCAN": 0.73}}, {"hop": 2, "between_forms": ["E", "F"], "atoms_that_move_A": [["Mg", 1.51], ["Al", 1.27], ["Al", 1.13], ["Al", 0.89]], "Mg_at_the_top": {"height_A": 0.57, "neighbours_A": {"Al": [2.67, 2.68, 2.73, 2.73, 2.9, 3.0, 3.04, 3.13, 3.24, 3.33]}, "next_atom_beyond_those_A": 3.46, "Voronoi_volume_A3": 19.6}, "top_over_its_two_ends_eV": {"r²SCAN": [0.1, 0.05]}, "top_over_the_lowest_form_eV": {"r²SCAN": 0.74}}, {"hop": 3, "between_forms": ["D", "D"], "atoms_that_move_A": [["Al", 2.51], ["Al", 2.51], ["Al", 1.53], ["Al", 1.53], ["Al", 1.38], ["Al", 1.38]], "Al_at_the_top": {"height_A": 1.08, "neighbours_A": {"Al": [2.57, 2.66, 2.68, 2.75, 2.8, 2.88, 2.89], "Mg": [2.68]}, "next_atom_beyond_those_A": 3.54, "Voronoi_volume_A3": 18.0}, "top_over_its_two_ends_eV": {"r²SCAN": [0.28, 0.28]}, "top_over_the_lowest_form_eV": {"r²SCAN": 0.79}}, {"hop": 4, "between_forms": ["G", "H"], "atoms_that_move_A": [["Mg", 2.4], ["Al", 2.24], ["Al", 1.09], ["Al", 1.07]], "Mg_at_the_top": {"height_A": 2.04, "neighbours_A": {"Al": [2.6, 2.62, 2.72, 2.73, 2.86, 3.08, 3.13, 3.18]}, "next_atom_beyond_those_A": 3.38, "Voronoi_volume_A3": 20.1}, "top_over_its_two_ends_eV": {"r²SCAN": [1.17, 0.23]}, "top_over_the_lowest_form_eV": {"r²SCAN": 1.91}}], "lowest_route_along_[001]": {"hops_in_a_repeat": 5, "repeat_A": {"[001]": 3.99, "[1-50]": 0.0}, "highest_hop": 3, "migration_barrier_eV": {"r²SCAN": 0.79, "PBEsol": 0.69, "RPBE": 0.68}}, "lowest_route_along_[1-50]": {"hops_in_a_repeat": 24, "repeat_A": {"[001]": 0.0, "[1-50]": 10.18}, "highest_hop": 4, "migration_barrier_eV": {"r²SCAN": 1.91, "PBEsol": 1.67, "RPBE": 1.55}}}], "result": {"in the perfect crystal": {"carried_in_r²SCAN_by": "Mg in place of Al, with one Al vacancy", "activation_energy_eV": {"r²SCAN": 1.44, "PBEsol": 1.33, "RPBE": 1.18}}, "along [001]": {"carried_in_r²SCAN_by": "Mg as an interstitial, or on a site beside an interstitial Al atom", "activation_energy_eV": {"r²SCAN": 1.01, "PBEsol": 0.85, "RPBE": 0.83}}, "along [1-50]": {"carried_in_r²SCAN_by": "Mg in place of Al, with one Al vacancy", "activation_energy_eV": {"r²SCAN": 1.84, "PBEsol": 1.62, "RPBE": 1.48}}, "segregation_energy_eV_negative_if_bound": {"r²SCAN": -0.63, "PBEsol": -0.55, "RPBE": -0.54}, "easiest_top_over_the_lowest_state_in_the_perfect_crystal_eV": {"r²SCAN": 0.37, "PBEsol": 0.3, "RPBE": 0.29}, "easiest_direction_less_the_perfect_crystal_eV": {"r²SCAN": -0.44, "PBEsol": -0.47, "RPBE": -0.35}, "agreement": "The methods agree on the sign. In r²SCAN, PBEsol and RPBE the activation energy is lower along the boundary. They span 0.12 eV, or 26% of the largest.", "with_the_segregation_energy_counted": {"about": "That difference plus the segregation energy is the change in the activation energy of the flux of Mg, while it's dilute and in equilibrium with the perfect crystal. A strongly bound one soon fills its sites, and then gains less.", "easiest_direction_less_the_perfect_crystal_eV": {"r²SCAN": -1.07, "PBEsol": -1.02, "RPBE": -0.89}, "agreement": "The methods agree on the sign. In r²SCAN, PBEsol and RPBE that flux has a lower activation energy along the boundary. They span 0.18 eV, or 17% of the largest."}, "log10_rates": {"about": "The common logarithm of (kT/h) exp(−E/kT), per second, with that activation energy as E. The prefactor is assumed, and entropies and correlation are left out, so it may be off by a few powers of ten.", "at_100_C": {"easiest direction": {"r²SCAN": -0.8, "PBEsol": 1.4, "RPBE": 1.7, "spread": 2.5}, "perfect crystal": {"r²SCAN": -6.6, "PBEsol": -5.1, "RPBE": -3.0, "spread": 3.6}}, "at_400_C": {"easiest direction": {"r²SCAN": 5.6, "PBEsol": 6.8, "RPBE": 6.9, "spread": 1.3}, "perfect crystal": {"r²SCAN": 2.4, "PBEsol": 3.2, "RPBE": 4.3, "spread": 1.9}}}}, "structures": {"of": "Mg as an interstitial, or on a site beside an interstitial Al atom, at the boundary, relaxed in r²SCAN", "cell_A": [[11.984, 0.0, 0.0], [0.0, 10.1844, 0.0], [0.0, 0.0, 27.3918]], "boundary_at_z_A": 13.7, "symbols": "Al Al Al Al Al Al Al Al Al Al Al Al Al Al Al Al Al Al Al Al Al Al Al Al Al Al Al Al Al Al Al Al Al Al Al Al Al Al Al Al Al Al Al Al Al Al Al Al Al Al Al Al Al Al Al Al Al Al Al Al Al Al Al Al Al Al Al Al Al Al Al Al Al Al Al Al Al Al Al Al Al Al Al Al Al Al Al Al Al Al Al Al Al Al Al Al Al Al Al Al Al Al Al Al Al Al Al Al Al Al Al Al Al Al Al Al Al Al Al Al Al Al Al Al Al Al Al Al Al Al Al Al Al Al Al Al Al Al Al Al Al Al Al Al Al Al Al Al Al Al Al Al Al Al Al Al Al Al Al Al Al Al Al Al Al Al Al Al Al Al Al Al Al Al Al Al Al Al Al Al Al Al Al Al Al Al Al Al Al Al Al Al Al Al Al Al Al Al Al Al Al Al Al Al Mg", "lowest_form_A": [[1.0, 6.85, 0.13], [1.0, 0.68, 0.15], [3.0, 8.91, 0.15], [3.0, 4.81, 0.49], [1.0, 2.98, 1.49], [3.0, 0.99, 1.9], [3.0, 7.18, 25.4], [1.0, 9.13, 25.54], [3.0, 1.05, 25.82], [1.0, 3.08, 26.28], [4.99, 6.85, 0.13], [4.99, 0.68, 0.15], [6.99, 8.91, 0.15], [6.99, 4.81, 0.49], [4.99, 2.98, 1.49], [6.99, 0.99, 1.9], [6.99, 7.18, 25.4], [4.99, 9.13, 25.54], [6.99, 1.05, 25.82], [4.99, 3.08, 26.28], [8.99, 6.85, 0.13], [8.99, 0.68, 0.15], [10.98, 8.91, 0.15], [10.98, 4.81, 0.49], [8.99, 2.98, 1.49], [10.98, 0.99, 1.9], [10.98, 7.18, 25.4], [8.99, 9.13, 25.54], [10.98, 1.05, 25.82], [8.99, 3.08, 26.28], [1.0, 9.08, 2.14], [3.0, 7.14, 2.3], [1.0, 5.32, 2.73], [3.0, 3.36, 3.29], [1.0, 1.32, 3.76], [3.0, 9.5, 4.07], [1.0, 7.55, 4.4], [3.0, 5.65, 4.78], [1.0, 3.7, 5.21], [3.0, 1.72, 5.63], [1.0, 9.91, 6.0], [3.0, 7.94, 6.38], [1.0, 5.99, 6.76], [3.0, 4.05, 7.16], [1.0, 2.09, 7.56], [3.0, 0.12, 7.94], [1.0, 8.32, 8.3], [3.01, 6.36, 8.73], [1.01, 4.39, 9.12], [3.0, 2.49, 9.52], [1.0, 0.5, 9.87], [2.99, 8.72, 10.23], [1.02, 6.7, 10.6], [3.01, 4.76, 11.18], [0.98, 2.81, 11.5], [3.0, 0.98, 11.8], [0.97, 9.07, 12.12], [2.93, 7.12, 12.56], [0.94, 3.13, 15.93], [2.99, 9.5, 13.86], [0.96, 1.21, 13.81], [1.01, 5.03, 13.05], [0.35, 6.98, 14.63], [1.04, 9.32, 15.7], [2.98, 1.15, 15.86], [2.95, 3.18, 13.8], [3.0, 4.89, 16.48], [1.04, 6.93, 17.16], [3.01, 8.91, 17.53], [0.99, 0.76, 17.83], [2.99, 2.66, 18.15], [0.99, 4.56, 18.49], [3.0, 6.5, 19.0], [0.99, 8.52, 19.41], [2.99, 0.29, 19.78], [0.98, 2.26, 20.13], [2.98, 4.18, 20.53], [0.99, 6.13, 20.91], [2.99, 8.07, 21.33], [0.99, 10.05, 21.7], [2.99, 1.84, 22.08], [0.99, 3.81, 22.48], [2.99, 5.74, 22.93], [0.99, 7.65, 23.28], [2.99, 9.6, 23.63], [1.0, 1.42, 23.97], [2.99, 3.43, 24.43], [1.0, 5.37, 24.95], [4.99, 9.08, 2.14], [6.99, 7.14, 2.3], [4.99, 5.32, 2.73], [6.99, 3.36, 3.29], [4.99, 1.32, 3.76], [6.99, 9.5, 4.07], [4.99, 7.55, 4.4], [6.99, 5.64, 4.78], [4.99, 3.7, 5.21], [6.99, 1.71, 5.63], [4.99, 9.91, 6.02], [6.98, 7.94, 6.38], [4.99, 6.0, 6.77], [6.98, 4.05, 7.16], [4.99, 2.1, 7.56], [6.98, 0.12, 7.94], [4.99, 8.33, 8.34], [6.96, 6.36, 8.73], [4.99, 4.42, 9.16], [6.97, 2.49, 9.52], [4.99, 0.54, 9.88], [6.98, 8.72, 10.23], [4.99, 6.71, 10.74], [6.97, 4.76, 11.18], [4.99, 2.94, 11.66], [6.97, 0.98, 11.8], [4.98, 9.1, 12.11], [7.06, 7.11, 12.58], [7.02, 3.18, 13.8], [6.98, 9.5, 13.86], [4.98, 1.24, 13.84], [3.04, 7.24, 15.24], [6.91, 7.25, 15.25], [4.98, 9.24, 15.63], [6.99, 1.15, 15.86], [4.98, 3.06, 15.98], [6.96, 4.89, 16.48], [4.98, 6.87, 17.1], [6.95, 8.91, 17.53], [4.99, 0.71, 17.81], [6.98, 2.66, 18.15], [4.99, 4.55, 18.51], [6.97, 6.5, 19.0], [4.99, 8.48, 19.41], [6.98, 0.3, 19.77], [4.99, 2.25, 20.13], [6.99, 4.18, 20.53], [4.99, 6.11, 20.94], [6.99, 8.07, 21.33], [4.99, 10.04, 21.7], [6.99, 1.84, 22.08], [4.99, 3.8, 22.48], [6.99, 5.74, 22.93], [4.99, 7.65, 23.28], [6.99, 9.6, 23.63], [5.0, 1.41, 23.97], [6.99, 3.43, 24.43], [5.0, 5.37, 24.95], [8.99, 9.08, 2.14], [10.99, 7.14, 2.3], [8.99, 5.32, 2.73], [10.99, 3.36, 3.29], [8.99, 1.32, 3.76], [10.99, 9.5, 4.07], [8.98, 7.55, 4.4], [10.98, 5.64, 4.78], [8.99, 3.7, 5.21], [10.99, 1.71, 5.62], [8.98, 9.91, 6.0], [10.98, 7.94, 6.37], [8.98, 5.99, 6.76], [10.98, 4.04, 7.16], [8.97, 2.09, 7.56], [10.98, 0.12, 7.92], [8.98, 8.32, 8.3], [10.98, 6.34, 8.71], [8.97, 4.39, 9.12], [10.98, 2.45, 9.5], [8.98, 0.5, 9.86], [10.98, 8.72, 10.18], [8.96, 6.7, 10.6], [10.98, 4.71, 11.08], [8.99, 2.81, 11.5], [10.98, 0.9, 11.84], [9.0, 9.06, 12.12], [10.98, 7.06, 12.36], [10.98, 3.22, 13.77], [10.97, 9.3, 13.97], [9.0, 1.22, 13.81], [8.97, 5.02, 13.05], [9.59, 7.0, 14.62], [8.92, 9.33, 15.7], [10.98, 1.11, 15.84], [9.02, 3.13, 15.93], [10.97, 5.14, 16.35], [8.93, 6.93, 17.16], [10.97, 8.9, 17.46], [8.98, 0.77, 17.83], [10.97, 2.72, 18.08], [8.98, 4.56, 18.48], [10.97, 6.51, 18.97], [8.98, 8.52, 19.41], [10.98, 0.3, 19.74], [8.99, 2.26, 20.13], [10.98, 4.2, 20.5], [8.98, 6.13, 20.91], [10.98, 8.07, 21.32], [8.99, 10.05, 21.7], [10.98, 1.84, 22.07], [8.99, 3.81, 22.48], [10.98, 5.74, 22.92], [8.99, 7.65, 23.28], [10.98, 9.6, 23.62], [8.99, 1.42, 23.97], [10.98, 3.43, 24.43], [8.99, 5.37, 24.95], [4.98, 5.34, 13.82]], "top_of_the_easiest_route_A": [[1.0, 6.85, 0.13], [1.0, 0.68, 0.15], [3.0, 8.91, 0.15], [3.0, 4.81, 0.49], [1.0, 2.98, 1.49], [3.0, 0.99, 1.9], [3.0, 7.18, 25.4], [1.0, 9.13, 25.54], [3.0, 1.05, 25.82], [1.0, 3.08, 26.28], [4.99, 6.85, 0.13], [4.99, 0.68, 0.15], [6.99, 8.91, 0.15], [6.99, 4.81, 0.49], [4.99, 2.98, 1.49], [6.99, 0.99, 1.9], [6.99, 7.18, 25.4], [4.99, 9.13, 25.54], [6.99, 1.05, 25.82], [4.99, 3.08, 26.28], [8.99, 6.85, 0.13], [8.99, 0.68, 0.15], [10.98, 8.91, 0.15], [10.98, 4.81, 0.49], [8.99, 2.98, 1.49], [10.98, 0.99, 1.9], [10.98, 7.18, 25.4], [8.99, 9.13, 25.54], [10.98, 1.05, 25.82], [8.99, 3.08, 26.28], [0.99, 9.08, 2.13], [2.99, 7.14, 2.3], [0.99, 5.32, 2.73], [2.99, 3.36, 3.28], [0.99, 1.32, 3.75], [2.99, 9.5, 4.07], [0.99, 7.55, 4.4], [2.98, 5.65, 4.77], [0.99, 3.7, 5.2], [2.99, 1.72, 5.62], [0.98, 9.91, 5.99], [2.98, 7.94, 6.36], [0.98, 5.99, 6.76], [2.98, 4.04, 7.14], [0.97, 2.09, 7.55], [2.98, 0.12, 7.91], [0.97, 8.33, 8.29], [2.97, 6.35, 8.71], [0.96, 4.39, 9.1], [2.97, 2.44, 9.49], [0.97, 0.52, 9.86], [2.97, 8.74, 10.16], [0.91, 6.71, 10.58], [2.97, 4.67, 11.06], [0.97, 2.83, 11.52], [2.97, 0.92, 11.85], [0.98, 9.11, 12.1], [6.9, 7.1, 12.53], [2.96, 3.22, 13.78], [2.98, 9.33, 13.98], [0.98, 1.24, 13.83], [12.91, 5.06, 13.09], [1.76, 6.94, 14.78], [0.92, 9.31, 15.69], [2.98, 1.13, 15.84], [1.03, 3.14, 15.94], [3.04, 5.12, 16.41], [0.93, 6.93, 17.21], [2.98, 8.9, 17.47], [1.0, 0.76, 17.82], [3.0, 2.72, 18.09], [1.0, 4.56, 18.52], [3.01, 6.52, 18.97], [1.0, 8.52, 19.42], [2.99, 0.3, 19.75], [1.01, 2.26, 20.13], [3.0, 4.2, 20.52], [1.01, 6.13, 20.92], [3.0, 8.08, 21.32], [1.01, 10.06, 21.71], [3.0, 1.84, 22.08], [1.01, 3.81, 22.49], [3.0, 5.74, 22.92], [1.01, 7.65, 23.28], [3.0, 9.6, 23.63], [1.0, 1.42, 23.98], [3.0, 3.44, 24.43], [1.0, 5.37, 24.95], [4.99, 9.08, 2.13], [6.99, 7.14, 2.3], [4.99, 5.32, 2.73], [6.99, 3.37, 3.28], [4.99, 1.32, 3.75], [6.99, 9.5, 4.07], [4.99, 7.55, 4.39], [6.98, 5.65, 4.77], [4.99, 3.7, 5.2], [6.98, 1.72, 5.62], [4.98, 9.91, 5.99], [6.98, 7.94, 6.36], [4.98, 5.99, 6.75], [6.98, 4.05, 7.15], [4.98, 2.08, 7.55], [6.98, 0.12, 7.93], [4.98, 8.33, 8.28], [6.99, 6.35, 8.71], [4.99, 4.39, 9.09], [6.99, 2.48, 9.52], [4.98, 0.51, 9.85], [6.97, 8.72, 10.21], [5.02, 6.7, 10.57], [6.99, 4.75, 11.15], [4.98, 2.8, 11.47], [6.99, 0.97, 11.82], [4.96, 9.09, 12.1], [7.33, 7.1, 15.15], [7.02, 3.27, 13.85], [6.95, 9.44, 13.9], [4.98, 1.25, 13.81], [4.99, 4.97, 13.06], [4.63, 7.1, 14.53], [5.02, 9.39, 15.75], [6.98, 1.16, 15.86], [4.96, 3.14, 15.92], [7.0, 4.89, 16.55], [5.08, 6.95, 17.11], [7.02, 8.91, 17.52], [4.98, 0.79, 17.86], [7.0, 2.65, 18.17], [5.0, 4.58, 18.5], [7.0, 6.5, 19.01], [4.99, 8.52, 19.39], [6.99, 0.29, 19.77], [4.99, 2.27, 20.14], [6.99, 4.18, 20.54], [4.99, 6.13, 20.92], [6.99, 8.07, 21.33], [4.99, 10.05, 21.7], [6.99, 1.84, 22.08], [4.99, 3.82, 22.49], [6.99, 5.74, 22.93], [4.99, 7.65, 23.28], [6.99, 9.6, 23.63], [4.99, 1.42, 23.97], [6.99, 3.43, 24.44], [5.0, 5.38, 24.95], [8.99, 9.08, 2.13], [10.98, 7.14, 2.3], [8.98, 5.32, 2.73], [10.98, 3.36, 3.28], [8.98, 1.32, 3.75], [10.98, 9.5, 4.07], [8.98, 7.55, 4.39], [10.97, 5.65, 4.77], [8.98, 3.7, 5.2], [10.98, 1.72, 5.62], [8.98, 9.91, 6.01], [10.97, 7.94, 6.36], [8.97, 6.0, 6.75], [10.96, 4.05, 7.15], [8.97, 2.1, 7.56], [10.96, 0.13, 7.93], [8.97, 8.33, 8.32], [10.94, 6.36, 8.71], [8.97, 4.42, 9.14], [10.95, 2.49, 9.52], [8.97, 0.55, 9.88], [10.95, 8.74, 10.21], [8.96, 6.72, 10.7], [10.94, 4.76, 11.16], [8.96, 2.93, 11.64], [10.94, 1.0, 11.82], [8.95, 9.1, 12.11], [10.99, 7.12, 12.53], [10.93, 3.27, 13.85], [10.96, 9.48, 13.86], [8.96, 1.23, 13.85], [8.96, 5.31, 13.37], [10.9, 7.17, 15.2], [8.99, 9.24, 15.64], [10.99, 1.16, 15.86], [8.99, 3.08, 16.0], [10.98, 4.89, 16.54], [9.03, 6.88, 17.16], [10.96, 8.91, 17.54], [8.99, 0.72, 17.81], [10.98, 2.65, 18.17], [8.99, 4.54, 18.55], [10.98, 6.5, 19.05], [8.99, 8.49, 19.43], [10.98, 0.29, 19.78], [8.99, 2.24, 20.14], [11.0, 4.18, 20.55], [8.99, 6.12, 20.95], [10.99, 8.07, 21.34], [8.99, 10.05, 21.71], [10.99, 1.84, 22.09], [8.99, 3.8, 22.49], [10.99, 5.74, 22.93], [8.99, 7.65, 23.29], [10.99, 9.6, 23.64], [8.99, 1.41, 23.98], [10.99, 3.43, 24.43], [8.99, 5.37, 24.95], [2.96, 7.03, 12.38]]}, "notes_on_the_results": {"doubts": ["For Mg as an interstitial, or on a site beside an interstitial Al atom, at the boundary: its highest hop along [001] moves 6 atoms at once, by 10.8 Å in all, in a cell only 10.2 Å wide, so its barrier may depend on that width."]}, "run_times": ["search for forms and paths on the learned potential PET-MAD, 25 runs (107 to 205 atoms): 2 to 4,599 s each on 8 vCPUs (AMD EPYC, Intel Xeon).", "search for forms and paths on the learned potential PET-MAD, 2 runs (203 to 205 atoms): 4,123 to 14,395 s each on 16 vCPUs (AMD EPYC, Intel Xeon).", "force constants on the learned potential PET-MAD, from which DFT's optimiser starts, 29 runs (203 to 205 atoms): 59 to 549 s each on 8 vCPUs (AMD EPYC, Intel Xeon).", "r²SCAN relaxations of forms, paths and saddles in the DFT code, 35 runs (203 to 205 atoms): 11 to 160 s each on one H100.", "r²SCAN single point, with a search for lower electronic states, in the DFT code, 32 runs (107 to 205 atoms): 13 to 28 s each on one H100.", "PBEsol stresses of the perfect crystal, for its lattice, in the DFT code (1 atoms): 4 s on 16 vCPUs (AMD EPYC).", "PBEsol single point, with a search for lower electronic states, in the DFT code, 13 runs (107 to 205 atoms): 11 to 29 s each on one H100.", "RPBE stresses of the perfect crystal, for its lattice, in the DFT code (1 atoms): 4 s on 16 vCPUs (AMD EPYC).", "RPBE single point, with a search for lower electronic states, in the DFT code, 13 runs (107 to 205 atoms): 11 to 18 s each on one H100.", "r²SCAN single point, with a search for lower electronic states, in the DFT code, 2 runs (108 to 204 atoms): 56 to 165 s each on 16 vCPUs (AMD EPYC, Intel Xeon).", "PBEsol single point, with a search for lower electronic states, in the DFT code (204 atoms): 186 s on 16 vCPUs (AMD EPYC).", "RPBE single point, with a search for lower electronic states, in the DFT code (204 atoms): 113 s on 16 vCPUs (AMD EPYC).", "r²SCAN relaxations of forms, paths and saddles in the DFT code, 6 runs (107 to 108 atoms): 61 to 227 s each on 8 vCPUs (AMD EPYC, Intel Xeon).", "r²SCAN single point, with a search for lower electronic states, in the DFT code (108 atoms): 95 s on 8 vCPUs (AMD EPYC).", "PBEsol single point, with a search for lower electronic states, in the DFT code (108 atoms): 39 s on 8 vCPUs (AMD EPYC).", "RPBE single point, with a search for lower electronic states, in the DFT code (108 atoms): 50 s on 8 vCPUs (AMD EPYC)."]}